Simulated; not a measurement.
{"formula": "BaIrSn", "space_group": "C2/m", "property": "plasma frequency and Fermi velocity", "method": {"name": "r²SCAN", "program": "The DFT code and BoltzTraP2 26.3.1", "known_error": "In our tests on 28 metals, its plasma frequencies missed the measured ones by 13% in the median and were mostly too high, most of all in the magnets Fe and FeSn, at 1.7 and 2.6 times the measured."}, "notes": ["BoltzTraP2 interpolated the bands from 2482 irreducible k-points. The sums over the Fermi surface are at 300 K, without spin–orbit coupling. The plasma frequency is Drude's, unscreened. All electrons are taken to have one mean free path λ, which isn't calculated. Correlations that make electrons heavier are left out."], "structure": {"cell": {"a": 12.677, "b": 4.599, "c": 6.009, "beta": 99.96}, "sites": [["Ba", "4i", 0.12, 0, 0.3349], ["Ir", "4i", 0.207, 0, 0.9008], ["Sn", "4i", 0.4011, 0, 0.1626]], "relaxed_in": "r²SCAN", "starting_structure": "a calculated one from the Alexandria database"}, "values": {"plasma_frequency_eV": 2.4, "rms_fermi_velocity_1e5_m_per_s": 3.96, "resistivity_times_mean_free_path_1e-16_ohm_m2": 37.5, "lowest_plasma_frequency_eV": 1.11, "highest_plasma_frequency_eV": 3.63, "resistivity_times_mean_free_path_along_best_axis_1e-16_ohm_m2": 17.9, "resistivity_times_mean_free_path_along_worst_axis_1e-16_ohm_m2": 115}, "ground_state": {"method": "r²SCAN", "program": "dft", "energy_above_hull_meV_per_atom": 21, "magnetic_order": "none"}, "notes_on_the_results": {"notes": ["The plasma frequency is 3.63 eV along b, 1.70 at 10° from the normal to the bc plane and 1.11 at 10° from c, with a root mean square of 2.40. On their own k-mesh, these sums have 0.40 states per eV and atom at the Fermi level.", "The resistivity times λ is 17.9 × 10⁻¹⁶ Ω m² along b, 65.4 at 13° from the normal to the bc plane and 115 at 13° from c, with a harmonic mean of 37.5."]}, "run_times": {"this_property": ["r²SCAN single point with band energies, 8 runs (6 atoms, 270 k-points): from 7 s (bands at 137 k-points) to 20 s (bands at 1,241 k-points) on 16 vCPUs (AMD EPYC), summing to 1.7 min.", "BoltzTraP2, band interpolation and Boltzmann transport, 4 runs (6 atoms, 4 bands): from 3 s (137 irreducible k-points) to 36 s (2,482 irreducible k-points) on 4 vCPUs (AMD EPYC), summing to 47 s.", "Together these used 31 vCPU-minutes."]}}